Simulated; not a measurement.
{"formula": "AlCrW2O8", "space_group": "P2/c", "property": "band gap and magnetic moments under pressure", "method": {"name": "r²SCAN+U (U = 1 eV on Cr and 3 eV on W), from cells of slightly less and more volume with the shape and atoms relaxed, at 0 K", "program": "dft", "known_error": "In our tests of r²SCAN on nine mostly stiff crystals without moments, the gap's dE/d ln V was on average 1.0 eV from the measured one and its dE/dP 7 meV per GPa, though a soft crystal's error per GPa can be many times that, and those tests say nothing of a magnet's slopes."}, "notes": ["The slopes leave out spin–orbit coupling, which can change them.", "The remaining notes are on the crystal's structure and ground state.", "The gap in r²SCAN+U may be too narrow, but a U on Mo or W can also open a gap in a crystal that is really a metal.", "The magnetic orders were compared without spin–orbit coupling, which is strong on W, and can change which is lowest.", "r²SCAN+U can choose the wrong magnetic order, or give one to a crystal that really has none."], "caution": "Some of these results are doubtful; see the notes after them.", "structure": {"cell": {"a": 4.989, "b": 5.464, "c": 10.265, "beta": 118.2}, "sites": [["Al", "2e", 0, 0.15, 0.25], ["Cr", "2f", 0.5, 0.8594, 0.25], ["W", "4g", 0.2602, 0.338, 0.0032], ["O", "4g", 0.2025, 0.384, 0.6101], ["O", "4g", 0.2095, 0.1169, 0.138], ["O", "4g", 0.2688, 0.1227, 0.8643], ["O", "4g", 0.2951, 0.3716, 0.3778]], "relaxed_in": "r²SCAN+U (U = 1 eV on Cr and 3 eV on W)", "starting_structure": "a calculated one from the Materials Project"}, "values": {"gap_slope_with_pressure_meV_per_GPa": -0.9, "gap_slope_with_log_volume_eV": 0.2, "least_direct_gap_slope_with_log_volume_eV": 0.2, "log_moment_slope_with_log_volume": 0.4, "hydrostatic_bulk_modulus_GPa": 230}, "ground_state": {"method": "r²SCAN+U", "program": "dft", "energy_above_hull_meV_per_atom": 48, "band_gap_eV": 1.42, "band_gap_with_spin_orbit_eV": 1.41, "magnetic_order": "antiferromagnetic"}, "notes_on_the_results": {"notes": ["With 2% less and more volume (steps of 0.02 in ln V), and the shape and atoms relaxed, in the same magnetic order, the pressure changes by +4.80 and −4.40 GPa, which is a bulk modulus of 230 GPa. Each 1% of volume changes a by 0.29%, b by 0.31% and c by 0.33%, and the angles too.", "The r²SCAN+U gap changes by −5 meV when squeezed and by +3 meV when stretched, so dE/d ln V is 0.20 eV and dE/dP is −0.9 meV per GPa.", "The least direct gap changes by −5 meV when squeezed and by +3 meV when stretched, so its dE/d ln V is 0.20 eV and its dE/dP is −0.9 meV per GPa.", "The integral of the spin density's size, which is 0.42 μB per atom, changes by −0.82% when squeezed and by +0.78% when stretched, so d ln m/d ln V is 0.40.", "A slope of under 1 eV in the volume is within the method's error, so even its sign is unsure.", "The remaining notes are on the crystal's structure and ground state.", "A U works against bonds between atoms of Mo or W, and favours moments in their place. In this crystal, atoms of Mo or W have moments, and their polyhedra share edges or faces. Not all such neighbours really bond. But if these do, their moments, their couplings and the gap may be false, and a form with shorter bonds may be more stable. An oxide may also seem much more stable than it is: of 36 with such moments, the U lowered the energy above the hull in 28, and by over 100 meV per atom in 11."]}, "run_times": {"this_property": ["r²SCAN+U relaxation in a fixed cell, 9 runs (48 atoms, 80 k-points, spin-polarised): from 1.7 min (1 step) to 6.5 min (7 steps) on 16 vCPUs (AMD EPYC), summing to 46 min.", "r²SCAN+U single point with band energies, 3 runs (48 atoms, 80 k-points, bands at 51 k-points, spin-polarised): 2.0 to 2.8 min each on 16 vCPUs (AMD EPYC), summing to 7.5 min.", "Together these used 14 vCPU-hours."]}}